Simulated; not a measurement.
{"property": "hyperfine couplings of a paramagnetic defect, as ESR and ENDOR would see them", "host": "silicon", "formula": "Si", "defect": "Sn on a site of Si next to a vacancy of Si", "symbol": "Sn_Si–v_Si", "charge": 1, "spin_S": "1/2", "method": "Every coupling is calculated by DFT, and not measured, in the plane-wave PAW program VASP 6.6.1 (a patched build), with the tensors as in Szász, Hornos, Marsman and Gali (Phys. Rev. B 88, 075202). Each is under its method's name: the screened hybrid HSE06; DD-PBE0, an unscreened hybrid with a share of 1/ε∞ = 0.089 of exact exchange (with ε∞ from HSE06 in our DFT code); the meta-GGA r²SCAN; or the GGA PBEsol. With less exact exchange a trapped carrier tends to spread further. The cell has 216 sites, on r²SCAN's lattice from our DFT code, with the Γ point alone, a cutoff of 400 eV and the PAW files Si_GW and Sn_d_GW. The starting structure and the spin came from an earlier search over sites, shapes and spins, in r²SCAN and HSE06 in our DFT code. HSE06 relaxed it at that spin, aiming at forces under 0.05 eV/Å. Each method was then made self-consistent at that one structure and spin, from HSE06's orbitals. To show the one k-point's error, which is probably smaller in the hybrids, PBEsol was also run on a 2×2×2 Monkhorst–Pack mesh. It leaves out the frozen core's polarisation at Si and Sn. The calculation is scalar-relativistic, with no spin–orbit coupling, and so has no g shift and no orbital term. It has no vibrations either. Nuclear spins, moments and abundances are from EasySpin's table, after Stone (IAEA INDC(NDS)-0658 and 0650).", "lab_check": "For nuclei other than transition-metal guests' own, the method passed its check against 73 measured couplings of 45 centres: HSE06's median error in a coupling's size was 7%, with 65 within 30%. DD-PBE0's was 7%, r²SCAN's 10% and PBEsol's 19%. HSE06's median error in 16 measured quadrupole couplings' sizes was 8%, and 58 of 71 centres had the point group of their source's model. Signs weren't checked, and many of the measured values were read from abstracts or from others' tables. Another 8 measured centres have no finished calculation.", "known_error": "In tests in HSE06 on a few centres, the largest coupling of the atom with the most spin changed by up to 7% in a cell twice as large (5 centres, in SiC, AlN, Si₃N₄ and HfO₂), by up to 3% with a higher cutoff and finer grids (9 centres), and by under 1% when relaxed further (10). In the first two of those tests, weaker couplings changed by up to 11% and 6%. All of those were at the Γ point. For five more centres in smaller cells of InGaZnO₄, In₂O₃ and ZnO, three of them at a mean-value point, the higher cutoff and finer grids changed none by over 4%. In narrower gaps the spin reaches further, and the errors are larger: for Se⁺ in Si, in PBEsol, 512 sites on a mesh changed the nearest Si's coupling by about 20%, and a weaker one by over a factor of two. Each PAW file was tested on a few small radicals or free ions, against all-electron X2C in PySCF in the same functional, with the coupling's operator by our own code. Each isotope below has VASP's error in a for the worst test with s-like spin, and for the worst with pure p or d spin, whose a comes from polarisation alone, where there was such a test. Those errors are percentages of the all-electron HSE06 value, and a positive one lies on the side away from zero. With p or d spin, much of r²SCAN's and PBEsol's difference from HSE06 in a is this error in the core's treatment, so b and the atoms' spins compare the functionals more fairly. The field gradients weren't tested in that way. Quadrupole couplings of B, Zn, Ga, Ge and In may be somewhat off. Searching 61 defects again, with three times the random moves, found a lower state at 7 of their 183 stable charges (4%).", "definitions": "Couplings are for H = S·A·I, with the state's whole spin S, and include the sign of the isotope's magnetic moment. The isotropic part a is the contact term. The axial part b is half of the dipolar principal value of largest size, so an axial tensor has a + 2b along its axis and a − b across it. At g = 2, 28.0 MHz splits a line by 1 mT. Vzz is the electric field gradient's principal value of largest size, and η is |Vxx − Vyy|/|Vzz|. In the methods other than HSE06, b and Vzz are from the principal values whose axes lie nearest to HSE06's. An atom's spin is the net spin, in electrons, of all the space that is nearer to it than to any other atom, so a vacancy's is shared among its neighbours. The parts by angular momentum are those within its PAW sphere, which misses much of a diffuse orbital and can take in some of a neighbour's. Places are in Å from the defect's middle. They and the axes are in the Cartesian frame of the primitive cell below. A small v is a vacancy.", "notes": ["In PBEsol on the mesh a level is partly filled, or a filled one lies above an empty one, so there the state isn't a gapped ground state at this spin.", "In PBEsol the largest coupling of the atom with the most spin differs between the one k-point and the mesh by 21% of the larger, so the other methods' values may be rough too."], "structure_in_HSE06": {"in_words": "One Sn lies between the sites, with 6 Si at 2.87 to 2.89 Å. A 4-fold site of Si is empty, 1.18 Å from the Sn. A 4-fold site of Si is empty, 1.18 Å from the Sn. The two empty sites are 2.36 Å apart.", "atoms_as_element_x_y_z_spin": ["Sn 0.00 0.00 0.00 -0.02", "Si 1.96 1.96 -0.75 0.20", "Si -1.96 -1.96 0.75 0.20", "Si 1.96 -0.77 1.98 0.05", "Si -1.96 0.77 -1.98 0.05", "Si -0.77 1.96 1.98 0.05", "Si 0.77 -1.96 -1.98 0.05"]}, "spin_on_all_atoms_by_element": {"HSE06": {"Si": 1.02, "Sn": -0.02}, "DD-PBE0": {"Si": 1.0, "Sn": 0.0}, "r²SCAN": {"Si": 1.02, "Sn": -0.02}, "PBEsol": {"Si": 0.99, "Sn": 0.01}, "PBEsol on the mesh": {"Si": 0.98, "Sn": 0.01}}, "isotopes": {"¹¹⁹Sn": {"I": "1/2", "γ/2π_MHz/T": -15.966, "natural_abundance_percent": 8.59, "tests_on_radicals": {"with s-like spin": {"all_electron_a_in_HSE06_MHz": -4108, "VASP's_error_percent": {"HSE06": -2, "r²SCAN": -3, "PBEsol": 4}}, "with pure p spin": {"all_electron_a_in_HSE06_MHz": -1134, "VASP's_error_percent": {"HSE06": -9, "r²SCAN": -22, "PBEsol": 8}}, "VASP's_error_in_b_in_HSE06_percent": 0}}, "²⁹Si": {"I": "1/2", "γ/2π_MHz/T": -8.465, "natural_abundance_percent": 4.6832, "tests_on_radicals": {"with s-like spin": {"all_electron_a_in_HSE06_MHz": -416, "VASP's_error_percent": {"HSE06": 1, "r²SCAN": -5, "PBEsol": 2}}, "with pure p spin": {"all_electron_a_in_HSE06_MHz": -145, "VASP's_error_percent": {"HSE06": 3, "r²SCAN": -15, "PBEsol": 8}}, "VASP's_error_in_b_in_HSE06_percent": -1}}}, "about_the_shells": "No symmetry was imposed on the runs. The approximate point group has those of the crystal's operations that keep the nearby atoms within 0.07 Å (0.2 Å in a flexible network, if its bonds match), and the main spins and their couplings within 15%, in HSE06 or on a mesh if one was run. Spins and tensors are averaged over it, since the supercell and its k-point often have less symmetry than the defect. Where they split like nuclei by more than that, the group found is too low. A shell is the nuclei of one element that lie about as far from the defect's middle and whose principal values match within about 5% of the largest, by symmetry or by chance. Its values are their mean, and its place, neighbours and axis are those of one of them. Only the defect's own atoms, those with the most spin and the most strongly coupled are given, and none that lies nearly as close to the defect's image in the next cell. The values are for one frozen structure, whose spin can be gathered on fewer atoms than ESR finds. A real centre that hops or tunnels between like distortions shows their average, and one on another of the host's sites may differ.", "approximate_point_group": "C2h", "shells": [{"nucleus": "¹¹⁹Sn", "count": 1, "role": "the defect's own", "place_Å": "0.00 0.00 0.00", "from_the_nearest_atom_with_the_most_spin_Å": 2.87, "neighbours": "6 Si at 2.87 to 2.89 Å", "spin_on_each_atom": {"HSE06": -0.016, "DD-PBE0": 0.0, "r²SCAN": -0.02, "PBEsol": 0.013, "PBEsol on the mesh": 0.014}, "spin_in_its_sphere_in_HSE06": {"s": -0.012, "p": -0.034, "d": 0.026, "f": 0.001}, "isotropic_a_MHz": {"HSE06": 541, "DD-PBE0": 331, "r²SCAN": 387, "PBEsol": 168, "PBEsol on the mesh": 174}, "axial_b_MHz": {"HSE06": 20.7, "DD-PBE0": 11.0, "r²SCAN": 20.0, "PBEsol": 3.32, "PBEsol on the mesh": 2.14}, "principal_values_in_HSE06_MHz": [582, 527, 513], "axis_of_b_in_HSE06": "0.60 0.60 -0.53"}, {"nucleus": "²⁹Si", "count": 2, "role": "the one with the most spin in HSE06", "place_Å": "1.96 1.96 -0.75", "neighbours": "3 Si at 2.35 to 2.39 Å and 1 Sn at 2.87 Å", "spin_on_each_atom": {"HSE06": 0.199, "DD-PBE0": 0.171, "r²SCAN": 0.185, "PBEsol": 0.138, "PBEsol on the mesh": 0.11}, "spin_in_its_sphere_in_HSE06": {"s": 0.018, "p": 0.073}, "isotropic_a_MHz": {"HSE06": -151, "DD-PBE0": -128, "r²SCAN": -154, "PBEsol": -113, "PBEsol on the mesh": -89.8}, "axial_b_MHz": {"HSE06": -23.6, "DD-PBE0": -20.2, "r²SCAN": -21.7, "PBEsol": -16.0, "PBEsol on the mesh": -12.5}, "principal_values_in_HSE06_MHz": [-198, -128, -127], "axis_of_b_in_HSE06": "-0.57 -0.57 0.59"}, {"nucleus": "²⁹Si", "count": 4, "caution": "Some of these results are doubtful; see the notes after them.", "place_Å": "0.77 -1.96 -1.98", "from_the_nearest_atom_with_the_most_spin_Å": 3.86, "neighbours": "3 Si at 2.34 to 2.39 Å and 1 Sn at 2.89 Å", "spin_on_each_atom": {"HSE06": 0.053, "DD-PBE0": 0.048, "r²SCAN": 0.051, "PBEsol": 0.041, "PBEsol on the mesh": 0.074}, "spin_in_its_sphere_in_HSE06": {"s": 0.004, "p": 0.019}, "isotropic_a_MHz": {"HSE06": -32.2, "DD-PBE0": -28.5, "r²SCAN": -35.6, "PBEsol": -27.1, "PBEsol on the mesh": -54.5}, "axial_b_MHz": {"HSE06": -6.53, "DD-PBE0": -5.84, "r²SCAN": -6.27, "PBEsol": -4.91, "PBEsol on the mesh": -8.26}, "principal_values_in_HSE06_MHz": [-45.2, -26.1, -25.3], "axis_of_b_in_HSE06": "-0.57 0.42 0.71", "notes_on_the_results": {"caution": ["Between the one k-point and the mesh, PBEsol differs by over a third in this shell's largest hyperfine coupling, so every method is rough there."]}}, {"nucleus": "²⁹Si", "count": 4, "place_Å": "-4.78 -2.05 3.42", "from_the_nearest_atom_with_the_most_spin_Å": 3.89, "neighbours": "4 Si at 2.35 to 2.36 Å", "spin_on_each_atom": {"HSE06": 0.02, "DD-PBE0": 0.019, "r²SCAN": 0.02, "PBEsol": 0.018, "PBEsol on the mesh": 0.013}, "spin_in_its_sphere_in_HSE06": {"s": 0.001, "p": 0.009, "d": 0.001}, "isotropic_a_MHz": {"HSE06": -8.46, "DD-PBE0": -6.95, "r²SCAN": -10.0, "PBEsol": -5.82, "PBEsol on the mesh": -8.32}, "axial_b_MHz": {"HSE06": -2.96, "DD-PBE0": -2.89, "r²SCAN": -2.97, "PBEsol": -2.67, "PBEsol on the mesh": -1.77}, "principal_values_in_HSE06_MHz": [-14.4, -5.67, -5.33], "axis_of_b_in_HSE06": "-0.59 -0.53 0.61"}, {"nucleus": "²⁹Si", "count": 2, "place_Å": "4.73 4.73 -0.69", "from_the_nearest_atom_with_the_most_spin_Å": 3.92, "neighbours": "4 Si at 2.36 to 2.39 Å", "spin_on_each_atom": {"HSE06": 0.014, "DD-PBE0": 0.014, "r²SCAN": 0.015, "PBEsol": 0.012, "PBEsol on the mesh": 0.01}, "spin_in_its_sphere_in_HSE06": {"s": 0.001, "p": 0.006}, "isotropic_a_MHz": {"HSE06": -8.78, "DD-PBE0": -7.7, "r²SCAN": -10.5, "PBEsol": -7.45, "PBEsol on the mesh": -8.61}, "axial_b_MHz": {"HSE06": -2.08, "DD-PBE0": -1.97, "r²SCAN": -2.1, "PBEsol": -1.7, "PBEsol on the mesh": -1.11}, "principal_values_in_HSE06_MHz": [-12.9, -6.77, -6.63], "axis_of_b_in_HSE06": "0.60 0.60 -0.53"}], "agreement_between_methods": {"about": "Each is against HSE06. The overlap is 1 − Σ|s − s′|/Σ(|s| + |s′|) over all atoms, and is 1 where their spins are the same. The counts and the mean are over the shells above that have a principal value of 5 MHz or more in HSE06, and the mean is of the changes' sizes, in the principal value whose axis lies nearest to that of HSE06's largest.", "DD-PBE0": {"overlap_of_the_atoms'_spins": 0.92, "shells_with_the_same_sign_of_a": "5 of 5", "same_strongest_shell": true, "mean_change_in_the_largest_principal_value_percent": 17}, "r²SCAN": {"overlap_of_the_atoms'_spins": 0.95, "shells_with_the_same_sign_of_a": "5 of 5", "same_strongest_shell": true, "mean_change_in_the_largest_principal_value_percent": 12}, "PBEsol": {"overlap_of_the_atoms'_spins": 0.83, "shells_with_the_same_sign_of_a": "5 of 5", "same_strongest_shell": true, "mean_change_in_the_largest_principal_value_percent": 31}}, "host_crystal": {"space_group": "Fd-3m", "primitive_cell_Å": ["0.0000 2.7221 -2.7221", "-2.7221 -2.7221 0.0000", "0.0000 2.7221 2.7221"], "supercell_matrix": [[-3, -6, -3], [-3, 0, 3], [-3, 0, -3]], "nearest_image_Å": 16.3}, "run_times": ["a rough start in PBEsol or PBEsol+U, an HSE06 relaxation, and the couplings in HSE06 and then in the three other methods, and in PBEsol on a mesh, in VASP (215 atoms): 7,089 s on 32 vCPUs (AMD EPYC)."]}